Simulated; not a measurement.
{"formula": "NbPS", "space_group": "Immm", "property": "electric field gradients and quadrupole couplings", "method": {"name": "r²SCAN", "program": "dft", "known_error": "In our tests on 74 crystals, 83 quadrupole couplings of various elements lay typically 10% from the measured ones, and within 25% four times in five, though small ones can be far off."}, "notes": ["The gradients are for atoms at rest. Vzz is the tensor's principal value of largest size. A coupling is the size of eQVzz/h, for the isotope's tabulated quadrupole moment Q (Stone, IAEA, INDC(NDS)-0833, 2021)."], "caution": "Some of these results are doubtful; see the notes after them.", "structure": {"cell": {"a": 3.494, "b": 4.716, "c": 11.91}, "sites": [["Nb", "4i", 0, 0, 0.3774], ["P", "4g", 0, 0.2377, 0], ["S", "4j", 0.5, 0, 0.2136]], "relaxed_in": "r²SCAN", "starting_structure": "a measured one from the Crystallography Open Database"}, "values": {"sites": {"Nb": {"Vzz_1e21_V_per_m2": -6.45, "asymmetry": 0.63, "Vzz_axis": "along c", "isotope": "93Nb", "quadrupole_coupling_size_MHz": 49.9, "highest_NQR_line_MHz": 8.04}, "P": {"Vzz_1e21_V_per_m2": 7.71, "asymmetry": 0.07}, "S": {"Vzz_1e21_V_per_m2": -4.68, "asymmetry": 0.33, "isotope": "33S", "quadrupole_coupling_size_MHz": 7.85, "highest_NQR_line_MHz": 3.99}}}, "ground_state": {"method": "r²SCAN", "program": "dft", "energy_above_hull_meV_per_atom": 42, "magnetic_order": "none"}, "notes_on_the_results": {"notes": ["By Löwdin's projections, Nb's d orbitals hold 4.11 electrons, and dxy + dx²−y² − (dxz + dyz)/2 − dz² is −0.19, with z along the axis of Vzz. These counts move charge from anions to cations, so they compare only between sites with like neighbours, and to about 0.03 electron. A positive imbalance makes Vzz more positive, but uneven p orbitals, which aren't counted, often outweigh it.", "At P and S, a coarser mesh of k-points may change the gradient by up to a quarter, or by 0.04 × 10²¹ V/m² where it is small."]}, "run_times": {"this_property": ["r²SCAN single point with electric field gradients (6 atoms, 4,608 k-points): 9 s on 16 vCPUs (AMD EPYC).", "r²SCAN single point with electric field gradients (6 atoms, 1,920 k-points): 18 s on 4 vCPUs (AMD EPYC).", "r²SCAN single point (6 atoms, 1,125 k-points): 19 s on 4 vCPUs (Intel Xeon).", "Together these used 4.9 vCPU-minutes."]}}